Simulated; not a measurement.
{"material": "A free film of rutile (P4₂/mnm) GeO2 with (101) faces, 7 layers of cations thick, at its crystal's own lattice, bare", "series": ["A free film of a compound in the phase rutile (P4₂/mnm) with (101) faces, 7 layers of cations thick, at its crystal's own lattice, bare. What changes is the compound.", "A free film of rutile (P4₂/mnm) GeO2 with (101) faces, at its crystal's own lattice, bare. What changes is the thickness."], "method": "Plane-wave PAW DFT in VASP 6.6.1, with static nuclei and a 600 eV cutoff, on a neutral periodic film of Ge14O28 with 14 Å of vacuum and a dipole correction. It was cut from the crystal's r²SCAN+rVV10 structure (indexed on a cell of 4.404, 4.404 and 2.875 Å at 90.0°, 90.0° and 90.0°), with a face of 4.404 × 5.259 Å at 90.0°. Energies are on a 2×3 k-mesh that is shifted off Γ. Levels are on a 4×4 one with Γ, which can miss a band's edge, and so are HSE06's energies, as differences from r²SCAN+rVV10's. One-shot HSE06 is HSE06's energy and levels on r²SCAN+rVV10's orbitals, without self-consistency. There is no vibrational energy, substrate or electrode. The learned potential PET-MAD, with an electrostatic term of ours, relaxed 163 arrangements of a face on 1 cut between the layers of cations, with the inside held, and then 26 whole films. It also relaxed 2 starts made from the forms that like films take at another thickness or strain, in a smaller cell or in a like compound. With steps from PET-MAD, r²SCAN+rVV10 relaxed 5 structures, and this is the lowest that keeps the phase. The others ended +0.00, +0.04, +0.07 and +0.14 eV from it. No larger cell was searched, and no other phase unless this film or a like one fell into it. Every atom was free, with no symmetry. The other functionals' values are single points on that structure and on its crystal's. By our own marks, a film keeps its phase if at most a twentieth of its middle layers' bonds break, as few are new, and as vectors they lie within 0.35 Å of the crystal's on average. A bond that moves by over 1.2 Å counts as broken.", "known_errors": ["r²SCAN+rVV10's bare surface energies, as means over Wulff shapes, against 17 measured on oxides, nearly all by calorimetry on powders: 28% off on average (our mark is 25%), and 7 are too large in size; the changes between them are 79% off (mark 50%), and 37 of 49 go the right way. This missed our marks. The measurements disagree too: monoclinic ZrO2 has 3.45 J/m² by its heat of solution (Radha et al., 2009), and 1.93 by that of adsorbing water (Drazin and Castro, 2015).", "r²SCAN+rVV10's shifts of the outer atoms, against 18 from diffraction on TiO2, Al2O3, MgO and ZnO: 64% off on average (our mark is 40%), and 12 are too large in size; 16 of 18 have the right sign. This missed our marks.", "The crystals' ionisation energies in HSE06, one-shot or self-consistent, against 9 from photoemission on oxides and GaN: 7% off on average (our mark is 10%), and 3 are too large in size; the changes between them are 71% off (mark 50%), and 24 of 27 go the right way. This missed our marks.", "A search with twice the effort, from another seed, found a lower form, by over 0.02 J/m², in 0 of 40 bare films that keep their phase. The largest gain was 0.00 J/m², or 0% of their mean surface energy.", "The records give the forms so found, but a film with no such start may have missed as much.", "In PBEsol, Quantum ESPRESSO's energies for each area differ from VASP's by 1.1% on average, in 82 of our bare films.", "On average over the 15 of our bare GeO2 films that had both, one-shot HSE06 differs from self-consistent HSE06 by 0.5% in the energy for each area, +0.01 eV (+0.1%) in the ionisation energy and -0.02 eV (-0.6%) in the gap."], "thickness_at_the_crystal's_density_nm": 1.69, "r²SCAN+rVV10_phase": "Of the 48 bonds that its middle has as cut, it has broken 0, and it has made 0 new. As vectors they lie 0.02 Å from the crystal's. The coordination there is 6.0. So it keeps its phase.", "energies": {"about": "The film's energy over that of its crystal, for the area of its two faces, so it's their mean.", "surface_energy_J_per_m2": {"r²SCAN+rVV10": 2.065, "r²SCAN": 1.792, "PBEsol": 1.608, "LDA": 1.943, "one-shot HSE06": 1.601, "spread_as_percent_of_the_main_value": 22}, "the_compound's_usual_phase": "rutile (P4₂/mnm)", "the_film's_energy_over_that_phase's_crystal_meV_per_cation": {"r²SCAN+rVV10": 426.6, "r²SCAN": 370.1, "PBEsol": 332.1, "LDA": 401.4, "one-shot HSE06": 330.7}}, "r²SCAN+rVV10_stress": {"about": "The film's stress beyond its crystal's, as the mean of its two faces. It's positive where a face would shrink, and x is along the cell's first axis.", "surface_stress_N_per_m": {"xx": 0.29, "yy": 1.29, "xy": 0.0}}, "levels_eV": {"the_top's_vacuum_over_the_bottom's": {"r²SCAN+rVV10": -0.01, "r²SCAN": -0.01, "PBEsol": 0.0, "LDA": -0.01}, "about_the_edges": "Against the vacuum beside each face. The film's own edges are its last filled and first empty levels, wherever in the film they lie. The crystal's edges are those of the bulk, placed by the mean potential at the middle layers' cations, so they leave out surface states and confinement.", "the_film's_own_edges": {"r²SCAN+rVV10": {"top": {"ionisation_energy": 7.75, "electron_affinity": 5.5}, "bottom": {"ionisation_energy": 7.76, "electron_affinity": 5.5}, "gap": 2.25}, "one-shot HSE06": {"top": {"ionisation_energy": 8.64, "electron_affinity": 5.17}, "bottom": {"ionisation_energy": 8.65, "electron_affinity": 5.17}, "gap": 3.48}}, "the_crystal's_edges": {"r²SCAN+rVV10": {"top": {"ionisation_energy": 7.74, "electron_affinity": 5.28}, "bottom": {"ionisation_energy": 7.75, "electron_affinity": 5.29}, "gap": 2.46}, "one-shot HSE06": {"top": {"ionisation_energy": 8.63, "electron_affinity": 4.95}, "bottom": {"ionisation_energy": 8.64, "electron_affinity": 4.96}, "gap": 3.68}}}, "r²SCAN+rVV10_structure": {"about": "Coordinations are Hoppe's effective ones, with their weighted bond lengths. An anion's charge is Bader's, with its hydrogens'. A face's anions are those down to 1.2 Å under its outer layer of cations.", "space_group_within_0.05_A": "P2_1/c", "its_cut_leaves_two_like_faces": true, "the_crystal": {"coordination": 6.0, "bond_A": 1.887, "bader_charge_e": 2.59, "anions": ["4 O on 3 cations at 1.89 Å, -1.30 e"]}, "layers_of_cations_from_the_top": {"coordination": [4.1, 6.0, 6.0, 6.0, 6.0, 6.0, 4.1], "bond_A": [1.808, 1.884, 1.888, 1.887, 1.888, 1.884, 1.809], "bader_charge_e": [2.45, 2.59, 2.59, 2.59, 2.59, 2.59, 2.45]}, "spacings_between_them_A": [2.407, 2.416, 2.406, 2.406, 2.417, 2.406], "their_changes_from_the_crystal's_percent": [0.0, 0.4, -0.1, 0.0, 0.4, 0.0], "each_face's_anions_and_any_foreign_ones_inside": {"top": ["4 O on 2 cations at 1.82 Å, -1.22 e"], "bottom": ["4 O on 2 cations at 1.83 Å, -1.22 e"]}, "cell_A": [[4.404, 0.0, 0.0], [0.0, 5.259, 0.0], [0.0, 0.0, 30.2]], "fractional_positions": {"O": "0.3305 0.0257 0.7679; 0.1700 0.5257 0.7679; 0.8199 0.0036 0.7171; 0.6807 0.5037 0.7171; 0.2076 0.2677 0.6824; 0.2930 0.7678 0.6824; 0.6989 0.2028 0.6349; 0.8016 0.7028 0.6349; 0.1937 0.9730 0.6043; 0.3068 0.4730 0.6043; 0.8060 0.4031 0.5554; 0.6946 0.9031 0.5554; 0.3054 0.1753 0.5243; 0.1952 0.6753 0.5243; 0.6952 0.6048 0.4757; 0.8053 0.1048 0.4757; 0.1945 0.3771 0.4446; 0.3060 0.8771 0.4446; 0.8069 0.8076 0.3957; 0.6936 0.3076 0.3957; 0.1988 0.0781 0.3651; 0.3017 0.5781 0.3651; 0.7072 0.0131 0.3176; 0.7932 0.5131 0.3176; 0.3196 0.2774 0.2829; 0.1808 0.7774 0.2829; 0.8302 0.2545 0.2321; 0.6702 0.7546 0.2321", "Ge": "0.0775 0.2447 0.7394; 0.4230 0.7447 0.7394; 0.9901 0.9873 0.6597; 0.5104 0.4873 0.6597; 0.4979 0.1882 0.5797; 0.0027 0.6882 0.5797; 0.0003 0.3899 0.5000; 0.5003 0.8899 0.5000; 0.9979 0.0922 0.4203; 0.5026 0.5922 0.4203; 0.4901 0.2937 0.3403; 0.0104 0.7937 0.3403; 0.5769 0.0355 0.2606; 0.9235 0.5355 0.2606"}}, "run_times": ["a crystal's r²SCAN+rVV10 relaxation in VASP, with steps from PET-MAD (6 atoms): 347 s on 16 vCPUs (AMD EPYC).", "a search of the faces with the learned potential PET-MAD, 2 runs (42 atoms): 103 to 109 s each on 16 vCPUs (AMD EPYC, Intel Xeon).", "a film's r²SCAN+rVV10 relaxation in VASP, with steps from PET-MAD, 5 runs (42 atoms): 575 to 1,220 s each on 16 vCPUs (AMD EPYC, Intel Xeon).", "relaxations with the learned potential PET-MAD (42 atoms): 31 s on 8 vCPUs (Intel Xeon).", "a film's single points in VASP, in r²SCAN+rVV10, r²SCAN, PBEsol and the LDA, with Bader's charges by critic2 (42 atoms): 1,286 s on 16 vCPUs (AMD EPYC).", "a film's one-shot HSE06 single point in VASP, after one in r²SCAN+rVV10 (42 atoms): 1,921 s on 16 vCPUs (AMD EPYC).", "a crystal's single points in VASP, in r²SCAN+rVV10, r²SCAN, PBEsol and the LDA, with Bader's charges by critic2 (6 atoms): 152 s on 8 vCPUs (Intel Xeon).", "a crystal's one-shot HSE06 single point in VASP, after one in r²SCAN+rVV10, 2 runs (6 atoms): 217 to 287 s each on 16 vCPUs (Intel Xeon).", "a crystal's single points in VASP, in r²SCAN+rVV10, r²SCAN, PBEsol and the LDA, with Bader's charges by critic2 (6 atoms): 267 s on 16 vCPUs (AMD EPYC)."]}